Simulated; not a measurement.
{"formula": "NaBiVCl6", "space_group": "P-31c", "property": "relaxed structure and formation energy", "method": {"name": "r²SCAN+U+rVV10 (U = 1 eV on V)", "program": "dft", "known_error": "On oxides and halides with a U in our tests, it missed measured formation enthalpies by 0.03 eV per atom and volumes by 2% on average. Its competing phases and elements may have used any of our builds. Put on one zero, their energies agreed within 0.13 meV per atom in nine of ten, but about one magnetic run in fifty ended in another state."}, "notes": ["A learned potential took the relaxation's first steps, and DFT finished it. No distortion of lower symmetry was looked for, except any that an order of spins or orbitals brings, so the crystal may be unstable against one.", "The values with spin–orbit coupling rest on a further run, with no atom moved and the spins started along c. All the others leave it out. In our tests on four compounds of Pb, formation energies lay 0.12 eV per atom below measured enthalpies on average without the coupling, and 0.03 below with it.", "The hull is built from a list of measured and predicted phases of these elements, in the same method. Most of those were relaxed by a learned potential and then loosely by DFT, which in a few left the potential's cell as it was.", "The energies of the metals with a U, and of O₂, F₂ and Cl₂, each have a shift that is fitted to measured formation enthalpies.", "The formation energy is relative to bcc Na, rhombohedral Bi, V's fitted energy and Cl₂'s fitted energy.", "Our list of phases has no other structure of this formula, so none was compared.", "In our tests on five chlorides and bromides, the gap in r²SCAN with a U was up to 1.5 eV too narrow.", "With spin–orbit coupling a gap in r²SCAN+U+rVV10 is usually too narrow, so it needn't be nearer the real one than the gap without.", "r²SCAN+U+rVV10 can choose the wrong magnetic order, or give one to a crystal that really has none."], "caution": "Some of these results are doubtful; see the notes after them.", "values": {"formation_energy_eV_per_atom": -1.509, "energy_above_hull_meV_per_atom": 7, "band_gap_eV": 2.39, "gap_is_direct": true, "least_direct_gap_eV": 2.39, "density_g_per_cm3": 3.58, "volume_Å3_per_atom": 25.53, "magnetic_order": "ferromagnetic", "kind_of_order_is_decided_in_this_method": false, "net_moment_μB_per_formula_unit": 3.0, "formation_energy_with_spin_orbit_eV_per_atom": -1.46, "band_gap_with_spin_orbit_eV": 1.51, "dimensions_of_bonding": 3, "is_polar": false, "nearest_neighbours_Å": {"V–Cl": 2.5, "Bi–Cl": 2.72, "Na–Cl": 2.8}, "neighbours": {"Na": "6 Cl at 2.80 Å [NaCl₆ octahedron]", "Bi": "6 Cl at 2.72 Å [BiCl₆ octahedron, angles 81 to 94°]", "V": "6 Cl at 2.50 Å [VCl₆ octahedron]", "Cl": "1 V at 2.50 Å, 1 Bi at 2.72 Å and 1 Na at 2.80 Å"}, "shortest_distances_of_other_pairs_Å": {"Bi–V": 3.84}, "lowest_mixture_of_other_formulas": [{"formula": "NaBiCl4", "space_group": "P-1", "share_of_atoms": 0.667, "formation_energy_eV_per_atom": -1.463, "structure_is_from": "our own calculations"}, {"formula": "VCl2", "space_group": "P-3m1", "share_of_atoms": 0.333, "formation_energy_eV_per_atom": -1.623, "structure_is_from": "the Materials Project"}], "energy_above_that_mixture_meV_per_atom": 7}, "structure": {"cell": {"a": 6.658, "c": 11.971}, "sites": [["Na", "2b", 0, 0, 0], ["Bi", "2c", "1/3", "2/3", 0.25], ["V", "2d", "2/3", "1/3", 0.25], ["Cl", "12i", 0.0251, 0.3634, 0.6283]], "relaxed_in": "r²SCAN+U+rVV10 (U = 1 eV on V)", "before_relaxation": {"source": "a calculated one from the Alexandria database", "space_group": "P-31c", "cell": {"a": 6.753, "c": 12.435}, "sites": [["Na", "2b", 0, 0, 0], ["Bi", "2c", "1/3", "2/3", 0.25], ["V", "2d", "2/3", "1/3", 0.25], ["Cl", "12i", 0.0278, 0.3706, 0.6332]]}}, "notes_on_the_results": {"notes": ["The lowest orders that were compared lie within 1 meV per magnetic atom of each other, so in this method the crystal would order only below about 10 K, if at all, unless other pairs of spins couple more strongly.", "Through its 6 Cl, Na shares corners with 6 Bi and 6 V. Through its 6 Cl, Bi shares edges with 3 V, and corners with 6 Na. Through its 6 Cl, V shares edges with 3 Bi, and corners with 6 Na.", "The magnetic order is undecided, since the lowest states are too close to rank with confidence.", "The gap depends on the order: in r²SCAN+U+rVV10 and on the same k-points, another state, with opposed spins and no net moment, has a gap that is 0.07 eV wider.", "Occupations of the d shells' natural orbitals, out of 1 for each spin, with U = 1 eV on V: V, majority 0.99 × 3, 0.15 × 2 and minority 0.12 × 2, 0.03 × 3.", "The band gap is direct, at Γ. Both edges of the gap belong to the majority spin."]}, "run_times": {"relaxation_and_ground_state": ["The learned potential PET-OMat, first guess at the structure, which DFT may not use (18 atoms): 8 s on 4 vCPUs (Intel Xeon).", "r²SCAN+U+rVV10 single point, 4 runs (18 atoms, 32 k-points): from 19 s (light settings) to 42 s (spin-polarised) on 4 vCPUs (Intel Xeon), summing to 2.0 min.", "r²SCAN+U+rVV10 single point, 6 runs (spin-polarised): from 8 s (36 atoms, 16 k-points, light settings) to 33 s (18 atoms, 144 k-points) on 16 vCPUs, summing to 2.3 min.", "r²SCAN+U+rVV10 relaxation (18 atoms, 32 k-points, spin-polarised, 6 steps): 13 s on 16 vCPUs (Intel Xeon).", "r²SCAN+U+rVV10 single point with band energies, 3 runs (18 atoms, spin-polarised): from 8 s (18 k-points, bands at 11 k-points) to 35 s (144 k-points, bands at 3 k-points) on 16 vCPUs, summing to 54 s.", "r²SCAN+U+rVV10+SOC single point with band energies, 2 runs (18 atoms, 18 k-points): 10 s (bands at 11 k-points) and 46 s (with a search for the band edges over many further k-points) on 16 vCPUs.", "Together these used 78 vCPU-minutes."]}}